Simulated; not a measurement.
{"formula": "Cu2MnGeTe4", "space_group": "I-42m", "property": "electric field gradients and quadrupole couplings", "method": {"name": "r²SCAN+rVV10", "program": "dft", "known_error": "In our tests on 74 crystals, none a known magnet or with a U, 83 quadrupole couplings lay typically 10% from the measured ones, but small ones can be far off, and in four salts with nearly degenerate d orbitals Fe's Mössbauer splittings were mostly 1.6 to 3 times too large."}, "notes": ["The gradients are for atoms at rest. Vzz is the tensor's principal value of largest size. A coupling is the size of eQVzz/h, for the isotope's tabulated quadrupole moment Q (Stone, IAEA, INDC(NDS)-0833, 2021).", "Spin–orbit coupling is left out, which can move the gradients at and beside Te. In our tests it moved some heavy elements' by next to nothing, and Bi's in Bi₂Se₃ by over half.", "The gradients are those of the magnetic state, whose order, uneven filling of the orbitals or slight distortion can give a site a gradient or an asymmetry that the structure's symmetry forbids. Where it makes a site's atoms differ, the largest is given. An NQR line leaves out the hyperfine field of that order, which would split it.", "The remaining notes are on the crystal's structure and ground state.", "The ground state's band edges weren't searched for again with spin–orbit coupling, so its gap with that may be too wide. The ground state's two gaps alone don't show whether spin–orbit coupling has inverted the bands.", "r²SCAN+rVV10 can choose the wrong magnetic order, or give one to a crystal that really has none."], "caution": "The crystal's structure or ground state is in some doubt; see the notes after the results.", "values": {"sites": {"Cu": {"Vzz_1e21_V_per_m2": -0.58, "asymmetry": 0.02, "Vzz_axis": "along c", "isotope": "63Cu", "quadrupole_coupling_size_MHz": 3.08, "highest_NQR_line_MHz": 1.54}, "Mn": {"Vzz_1e21_V_per_m2": 1.33, "asymmetry": 0.01, "isotope": "55Mn", "quadrupole_coupling_size_MHz": 10.6, "highest_NQR_line_MHz": 3.17}, "Ge": {"Vzz_1e21_V_per_m2": 0.147, "asymmetry": 0.7, "isotope": "73Ge", "quadrupole_coupling_size_MHz": 0.697, "highest_NQR_line_MHz": 0.111}, "Te": {"Vzz_1e21_V_per_m2": 45.4, "asymmetry": 0.04}}}, "structure": {"cell": {"a": 6.079, "c": 11.873}, "sites": [["Cu", "4d", 0, 0.5, 0.25], ["Mn", "2a", 0, 0, 0], ["Ge", "2b", 0, 0, 0.5], ["Te", "8i", 0.2433, 0.2433, 0.3658]], "relaxed_in": "r²SCAN+rVV10", "starting_structure": "a calculated one from the Materials Project"}, "ground_state": {"method": "r²SCAN+rVV10", "program": "dft", "energy_above_hull_meV_per_atom": 26, "magnetic_order": "antiferromagnetic"}, "notes_on_the_results": {"notes": ["Among the atoms of Cu, Vzz lies along 2 different directions.", "By Löwdin's projections, Cu's d orbitals hold 9.82 electrons, and dxy + dx²−y² − (dxz + dyz)/2 − dz² is −0.03, with z along the axis of Vzz. These counts move charge from anions to cations, so they compare only between sites with like neighbours, and to about 0.03 electron. A positive imbalance makes Vzz more positive, but uneven p orbitals, which aren't counted, often outweigh it.", "The remaining notes are on the crystal's structure and ground state.", "Calculated moments can open a gap as narrow as this crystal's in one that is really a metal, as r²SCAN's do in TaSe₂, though a real gap may also be wider."]}, "run_times": {"this_property": ["r²SCAN+rVV10 single point with electric field gradients (16 atoms, 256 k-points, spin-polarised): 1.8 min on 16 vCPUs (AMD EPYC).", "r²SCAN+rVV10 single point (16 atoms, 256 k-points, spin-polarised): 2.0 min on 16 vCPUs (AMD EPYC).", "Together these used 60 vCPU-minutes."]}}